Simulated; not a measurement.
{"formula": "Tm2H4Se", "space_group": "R-3m", "property": "effective masses", "method": {"name": "r²SCAN without spin–orbit coupling or phonons, as the bare bands' conductivity masses, averaged over each edge's carriers at 300 K", "program": "Our DFT code and BoltzTraP2 26.3.1", "known_error": "We have no test with 4f electrons in the core, and in our tests against HSE06 with spin–orbit coupling, r²SCAN's mean masses were 8% off for the electrons of 12 semiconductors and 13% off for the holes of nine, which were mostly too light."}, "notes": ["A carrier's mass is the harmonic mean over directions.", "The distance to the next band is the least at one k-point, among the states within 0.1 eV of the edge.", "Real 4f levels, which are left out, can lie within the gap, and then take the place of a band edge.", "Coordinates of k are in the reciprocal axes of the conventional cell.", "The remaining notes are on the crystal's structure and ground state.", "Tm is calculated as trivalent, with its 4f electrons held in the core, so their moment and levels are left out. Its PAW file is pslibrary's, regenerated with an added f projector that was set by agreement with VASP.", "Tm's empty 4f level may really lie below the conduction band, and narrow the gap.", "The gap in r²SCAN is typically 20 to 30% too narrow, by our tests."], "values": {"electron_mass_mₑ": 0.56, "electron_masses_by_direction_mₑ": {"in the ab plane": 0.65, "along c": 0.43}, "electron_density_of_states_mass_mₑ": 1.9, "effective_density_of_conduction_states_at_300_K_per_cm3": 6.5e+19, "conduction_bottom_at": "near k = (0.15, 0.15, 0)", "distance_to_the_next_conduction_band_eV": 1.18, "hole_mass_mₑ": 0.15, "hole_masses_by_direction_mₑ": {"in the ab plane": 0.1, "along c": 1.4}, "hole_density_of_states_mass_mₑ": 0.23, "effective_density_of_valence_states_at_300_K_per_cm3": 2.8e+18, "valence_top_at": "Γ", "distance_to_the_next_valence_band_eV": 1.69}, "structure": {"cell": {"a": 3.682, "c": 21.106}, "sites": [["Tm", "6c", 0, 0, 0.2405], ["H", "6c", 0, 0, 0.1381], ["H", "6c", 0, 0, 0.4342], ["Se", "3a", 0, 0, 0]], "relaxed_in": "r²SCAN", "starting_structure": "a calculated one from the Alexandria database"}, "ground_state": {"method": "r²SCAN", "program": "our DFT code", "energy_above_hull_meV_per_atom": 0, "magnetic_order_without_4f_moments": "none"}, "run_times": {"this_property": ["Our DFT code, r²SCAN single point with band energies, 6 runs (7 atoms, 108 k-points): from 5 s (bands at 80 k-points) to 13 s (bands at 320 k-points) on 4 vCPUs, summing to 62 s.", "BoltzTraP2, band interpolation and Boltzmann transport (7 atoms, 3 bands, 663 irreducible k-points): 44 s on 4 vCPUs (AMD EPYC).", "Together these used 7.1 vCPU-minutes."]}}